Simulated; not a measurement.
{"formula": "Sr2AgAu3Zn4", "space_group": "P-4m2", "property": "optical response and colour of a metal", "method": {"name": "r²SCAN", "program": "dft", "known_error": "In our tests on 21 metals, its reflectance near 633 nm missed the measured one by 4 percentage points in the median, but by 19 to 28 in copper, TiN and AuAl₂, and in an earlier test by 38 in VN."}, "notes": ["The spectrum is that of independent particles, without local fields or spin–orbit coupling. The free electrons' damping isn't calculated, but taken as 0.1 eV. The transitions between bands are smeared by 0.1 eV, and their lifetimes, which would smooth peaks and dips, are left out.", "A reflectance is a flat surface's at normal incidence, and the colour is that of its mirror reflection in daylight. They and ε are means over polarisations. The film is free-standing and has that mean ε, and the sunlight is AM1.5G. The sphere is far smaller than the wavelength, and a value for a range is a mean over photon energy.", "r²SCAN puts the filled d bands of Au too high, so any transitions from them begin too low, in a true metal by some tenths of an eV.", "The lowest plasmon is taken as the first energy at which ε₁ rises through zero with an ε₂ under 2, or under 5 if that zero is sharp. The strongest peak of energy loss can lie far higher. Over 8 eV ε₁ often grazes zero, so the plasmon can be many eV wide, and another zero could have counted. Its energy hasn't been tested against measurement."], "values": {"unscreened_plasma_energy_of_free_electrons_eV": 5.22, "least_unscreened_plasma_energy_over_polarisations_eV": 4.24, "polarisation_of_plasmon_and_onset": "across c", "lowest_plasmon_eV": 8.56, "interband_onset_eV": null, "reflectance_percent": {"450 nm": 69, "550 nm": 72, "633 nm": 71, "650 nm": 72}, "permittivity_at_633_nm": {"ε1": -13, "ε2": 14}, "interband_ε2": {"0.5 eV": 81, "0.75 eV": 56, "1 eV": 32, "1.25 eV": 30, "1.5 eV": 22, "2 eV": 13, "3 eV": 4.7, "5 eV": 4.8}, "plasmonic_quality_−ε1/ε2_at_633_nm": 0.98, "colour_CIELAB": {"L*": 88, "a*": -1, "b*": 2, "C*": 2}, "sunlight_absorbed_by_an_opaque_piece_percent": 25, "daylight_through_a_10_nm_film_percent": 31, "width_of_hyperbolic_range_eV": 0.0, "absorption_of_a_small_sphere_in_water_um2_per_um3": {"400 to 700 nm": 22, "700 to 1350 nm": 3.6}, "mean_interband_ε2_from_800_to_2500_nm": 42}, "structure": {"cell": {"a": 4.514, "c": 10.448}, "sites": [["Sr", "2g", 0, 0.5, 0.25], ["Ag", "1a", 0, 0, 0], ["Au", "1b", 0.5, 0.5, 0], ["Au", "2g", 0, 0.5, 0.6288], ["Zn", "1c", 0.5, 0.5, 0.5], ["Zn", "1d", 0, 0, 0.5], ["Zn", "2g", 0, 0.5, 0.8742]], "relaxed_in": "r²SCAN", "starting_structure": "a calculated one from the Alexandria database"}, "ground_state": {"method": "r²SCAN", "program": "dft", "energy_above_hull_meV_per_atom": 4, "magnetic_order": "none"}, "notes_on_the_results": {"notes": ["The free electrons' plasma energy is 5.22 eV (5.7 across c and 4.2 along c). The plasmon is given for light polarised across c, where the crystal conducts best. That polarisation's ε₁ first rises through zero at 4.35 eV, but with an ε₂ of 2.4 that is too damped to count as a plasmon. With such a loss a zero counts only if its width is under a fifth of its energy, and this one's width is 0.90 eV. The lowest zero that is sharp, or has little loss, is the plasmon at 8.56 eV. By axis, the lowest plasmons are: none under 8 eV (a zero at 4.35 eV is too damped) across c and 4.13 eV along c.", "Up to 8 eV, the mean ε₂ of the transitions between bands has a local peak of 5.0 at 5.2 eV. For light polarised across c, the ε₂ of the transitions between bands is already over 1 at 0.3 eV, the lowest energy that is looked at, so no onset is given. A clear window, in which it stays under 1 just above the plasmon, is looked for only where the plasmon lies under 5 eV.", "At 633 nm, depending on the polarisation, it reflects 69% across c and 75% along c, a contrast of 6 points.", "Between 0.5 and 5 eV, a small sphere of it in water absorbs with its most prominent peak at 3.61 eV, where its cross-section for each volume is 154 μm² per μm³ and ε is −2.9 + 1.9i for the polarisation that absorbs most. The sphere's plasmon needs ε₁ near −3.5 and a small ε₂.", "From 4.14 eV to 4.34 eV, ε₁ is negative for one polarisation and positive for another, and that is the widest of several such stretches. But to count as hyperbolic it has to be larger in size than ε₂ in both, and no such range is 0.05 eV wide. Within that stretch it comes nearest at 4.23 eV, where ε is −0.55 + 2.4i across c and 0.53 + 2.1i along c."]}, "run_times": {"this_property": ["r²SCAN single point with independent-particle optics (10 atoms, 294 k-points, 147-point k-mesh for the optics, 147 bands, k·p interpolation between the k-points): 1.9 min on 4 vCPUs (AMD EPYC)."]}}